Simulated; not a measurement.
{"formula": "RbSn2(PO4)3", "space_group": "R-3", "property": "relaxed structure and formation energy", "method": {"name": "r²SCAN", "program": "dft", "known_error": "On oxides and halides in our tests, it missed measured formation enthalpies by 0.07 eV per atom and volumes by 1% on average. Its competing phases and elements may have used one too. Put on one zero, their energies agreed within 0.13 meV per atom in nine of ten, but about one magnetic run in fifty ended in another state."}, "notes": ["A learned potential took the relaxation's first steps, and DFT finished it. No distortion of lower symmetry was looked for, except any that an order of spins or orbitals brings, so the crystal may be unstable against one.", "The values with spin–orbit coupling rest on a further run, with no atom moved. All the others leave it out.", "The hull is built from a list of measured and predicted phases of these elements, in the same method. Most of those were relaxed by a learned potential and then loosely by DFT, which in a few left the potential's cell as it was.", "A label such as Rb1 counts that element's sites, in the structure's order.", "The formation energy is relative to bcc Rb, grey Sn, black P (measured enthalpies usually start from red P or else from white P, which lies higher) and O₂ molecules.", "Our list of phases has no other structure of this formula, so none was compared.", "The gap in r²SCAN is typically 20 to 30% too narrow, by our tests."], "structure": {"cell": {"a": 8.332, "c": 24.115}, "sites": [["Rb", "3a", 0, 0, 0], ["Rb", "3b", 0, 0, 0.5], ["Sn", "6c", 0, 0, 0.1493], ["Sn", "6c", 0, 0, 0.3443], ["P", "18f", 0.0017, 0.2894, 0.2505], ["O", "18f", 0.0299, 0.8265, 0.0955], ["O", "18f", 0.0392, 0.2174, 0.1965], ["O", "18f", 0.0743, 0.8557, 0.3964], ["O", "18f", 0.0896, 0.8593, 0.7042]], "relaxed_in": "r²SCAN", "before_relaxation": {"source": "a measured one from the Crystallography Open Database", "space_group": "R-3", "cell": {"a": 8.34, "c": 24.007}, "sites": [["Rb", "3a", 0, 0, 0], ["Rb", "3b", 0, 0, 0.5], ["Sn", "6c", 0, 0, 0.1496], ["Sn", "6c", 0, 0, 0.3447], ["P", "18f", 0.0014, 0.2887, 0.2505], ["O", "18f", 0.025, 0.8247, 0.0961], ["O", "18f", 0.0405, 0.217, 0.1968], ["O", "18f", 0.0709, 0.8537, 0.3967], ["O", "18f", 0.0874, 0.8581, 0.7035]]}}, "values": {"formation_energy_eV_per_atom": -2.288, "energy_above_hull_meV_per_atom": 0, "cohesive_energy_eV_per_atom": 5.15, "band_gap_eV": 4.54, "gap_is_direct": true, "least_direct_gap_eV": 4.54, "density_g_per_cm3": 4.18, "volume_Å3_per_atom": 13.42, "magnetic_order": "none", "formation_energy_with_spin_orbit_eV_per_atom": -2.285, "band_gap_with_spin_orbit_eV": 4.54, "least_direct_gap_with_spin_orbit_eV": 4.54, "dimensions_of_bonding": 3, "is_polar": false, "nearest_neighbours_Å": {"P–O": 1.53, "Sn–O": 2.02, "Rb–O": 2.8}, "neighbours": {"Rb1": "12 O (6 at 2.80 and 6 at 3.28 Å)", "Rb2": "12 O (6 at 2.97 and 6 at 3.37 Å) [6 more O at 3.80 Å]", "Sn1 and Sn2": "6 O at 2.02 to 2.05 Å [SnO₆ octahedron, angles 83 to 103°]", "P": "4 O (3 at 1.53 and 1 at 1.54 Å)", "O1 and O3": "1 P at 1.53 Å, 1 Sn at 2.04 to 2.05 Å (P–O–Sn 142 to 149°) and 1 Rb at 2.80 to 2.97 Å", "O2 and O4": "1 P at 1.53 to 1.54 Å, 1 Sn at 2.02 to 2.04 Å (P–O–Sn 134 to 149°) and 1 Rb at 3.28 to 3.37 Å"}, "shortest_distances_of_other_pairs_Å": {"Rb–P": 3.59, "Rb–Sn": 3.6}, "lowest_mixture_of_other_formulas": [{"formula": "SnP2O7", "space_group": "P-1", "share_of_atoms": 0.556, "formation_energy_eV_per_atom": -2.238, "structure_is_from": "the Materials Project"}, {"formula": "RbSnO(PO4)", "space_group": "Pna2_1", "share_of_atoms": 0.444, "formation_energy_eV_per_atom": -2.269, "structure_is_by_analogy": true}], "energy_above_that_mixture_meV_per_atom": -36}, "measured": ["Measured at an unlisted temperature: a = 8.340 Å and c = 24.007 Å (Zhao et al., Acta Crystallographica E, 2011; COD 2230165). The relaxed volume is 0.3% larger. In the measured cell, the relaxed fractional coordinates put every atom within 0.04 Å of its measured place.", "Measured: density 4.187 g/cm³ (NASICON type, single crystal, 298 K, X-ray density, single-crystal X-ray diffraction).", "Measured: volume 13.39 Å³/atom (293 K, diffraction)."], "notes_on_the_results": {"notes": ["Through its 6 O, each Sn shares corners with 6 P. Through its 4 O, P shares corners with 4 Sn. That count leaves out Rb.", "The relaxed crystal is itself among the listed phases, one from the Materials Project, and the Materials Project or the COD lists a sample in its space group.", "No moments survive from a start with parallel spins.", "The band gap is direct, at Γ. The valence bands are as high at the zone-boundary point k = (0, 0.5, 1), to within 0.01 eV. Here k is in the reciprocal axes of the conventional cell."]}, "run_times": {"relaxation_and_ground_state": ["The learned potential PET-MAD, first guess at the structure, which DFT may not use (36 atoms): 12 s on 4 vCPUs (Intel Xeon).", "r²SCAN single point, 2 runs (36 atoms): 9 s (98 k-points) and 11 s (25 k-points, spin-polarised) on 16 vCPUs (AMD EPYC).", "r²SCAN single point (36 atoms, 16 k-points): 13 s on 4 vCPUs (AMD EPYC).", "r²SCAN relaxation (36 atoms, 25 k-points, 5 steps): 8 s on 16 vCPUs (AMD EPYC).", "r²SCAN single point with band energies, 2 runs (36 atoms, 25 k-points): 12 s (bands at 35 k-points) and 14 s (bands at 25 k-points) on 16 vCPUs (AMD EPYC).", "r²SCAN+SOC single point with band energies (36 atoms, 16 k-points, bands at 11 k-points): 22 s on 16 vCPUs (AMD EPYC).", "Together these used 22 vCPU-minutes."]}}